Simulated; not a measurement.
{"formula": "Lu2S3", "space_group": "Pnma", "property": "electric field gradients and quadrupole couplings", "method": {"name": "r²SCAN", "program": "dft", "known_error": "In our tests on 74 crystals, 83 quadrupole couplings of various elements lay typically 10% from the measured ones, and within 25% four times in five, though small ones can be far off."}, "notes": ["The gradients are for atoms at rest. Vzz is the tensor's principal value of largest size. A coupling is the size of eQVzz/h, for the isotope's tabulated quadrupole moment Q (Stone, IAEA, INDC(NDS)-0833, 2021). A site's number counts its element's sites in the structure's order.", "Spin–orbit coupling is left out, which can move the gradients at and beside Lu. In our tests it moved some heavy elements' by next to nothing, and Bi's in Bi₂Se₃ by over half.", "The remaining notes are on the crystal's structure and ground state.", "A real form can lie above another if it is made at high pressure or temperature. DFT can also misrank two forms, as r²SCAN puts rutile above anatase, and hcp Co above bcc."], "structure": {"cell": {"a": 10.401, "b": 3.768, "c": 10.366}, "sites": [["Lu", "4c", 0.0111, 0.25, 0.187], ["Lu", "4c", 0.1916, 0.25, 0.5038], ["S", "4c", 0.118, 0.25, 0.9441], ["S", "4c", 0.2743, 0.25, 0.1923], ["S", "4c", 0.4537, 0.25, 0.8728]], "relaxed_in": "r²SCAN", "starting_structure": "a calculated one from the Materials Project"}, "values": {"sites": {"Lu1": {"Vzz_1e21_V_per_m2": 6.99, "asymmetry": 0.4, "isotope": "175Lu", "quadrupole_coupling_size_MHz": 590, "highest_NQR_line_MHz": 124}, "Lu2": {"Vzz_1e21_V_per_m2": -7.44, "asymmetry": 0.2, "isotope": "175Lu", "quadrupole_coupling_size_MHz": 628, "highest_NQR_line_MHz": 134}, "S1": {"Vzz_1e21_V_per_m2": -3.18, "asymmetry": 0.29, "Vzz_axis": "towards a neighbouring Lu", "isotope": "33S", "quadrupole_coupling_size_MHz": 5.33, "highest_NQR_line_MHz": 2.7}, "S2": {"Vzz_1e21_V_per_m2": 1.64, "asymmetry": 0.12, "Vzz_axis": "at 51° to its shortest bond (to Lu)", "isotope": "33S", "quadrupole_coupling_size_MHz": 2.75, "highest_NQR_line_MHz": 1.38}, "S3": {"Vzz_1e21_V_per_m2": -2.62, "asymmetry": 0.11, "Vzz_axis": "towards a neighbouring Lu", "isotope": "33S", "quadrupole_coupling_size_MHz": 4.39, "highest_NQR_line_MHz": 2.2}}}, "ground_state": {"method": "r²SCAN", "program": "dft", "energy_above_hull_meV_per_atom": 56, "magnetic_order": "none"}, "notes_on_the_results": {"notes": ["By Löwdin's projections, S1's p orbital along the axis of Vzz holds 1.61 electrons, and the two across it 1.56 each on average; S2's p orbital along the axis of Vzz holds 1.57 electrons, and the two across it 1.59 each on average; S3's p orbital along the axis of Vzz holds 1.62 electrons, and the two across it 1.57 each on average. These counts move charge from anions to cations, so they compare only between sites with like neighbours, and to about 0.03 electron. In our tests an imbalance of under 0.2 electron followed the gradient poorly.", "The remaining notes are on the crystal's structure and ground state.", "The crystal lies 56 meV per atom above another structure of this formula, one built by analogy with a form of Sc₂S₃, in space group Fddd.", "At its size, the gap in r²SCAN is typically 20 to 40% too narrow, by our tests, and can be under half the real one."]}, "run_times": {"this_property": ["r²SCAN single point with electric field gradients (20 atoms, 90 k-points): 20 s on 4 vCPUs (AMD EPYC).", "r²SCAN single point (20 atoms, 90 k-points): 33 s on 4 vCPUs (AMD EPYC).", "Together these used 3.5 vCPU-minutes."]}}